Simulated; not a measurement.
{"formula": "Cd4OS3", "space_group": "Pmn2_1", "property": "doping limits", "method": {"name": "r²SCAN supercells of the charged native defects, at one k-point, corrected for their size, and set against HSE06's band edges", "program": "VASP 6.6.1, with our DFT code for the band edges and the permittivity, and pydefect 0.10.1 for the correction", "known_error": "Where two crystals' limits differed by 0.75 eV or more, the one with the lower value had reached the higher measured carrier density in 26 of 26 p-type pairs, mostly against three oxides, and 36 of 47 n-type ones, and in wide gaps the limits can be too hopeful by 0.7 eV or more."}, "notes": ["The limits are from vacancies of Cd, O and S; interstitial Cd, O and S; the antisites O on Cd, S on Cd, Cd on O and Cd on S. Net charges are in brackets, with any spin. With its electrons paired, each is taken at its usual charges, or, if it has none, at growing charges of both signs, up to one that is too great for it, and beyond 4 only as far as its ions' full charges lead. Unpaired electrons are tried where one of those states has a level for them. A listed state needn't be the defect's stable one anywhere in the gap, and at a high charge may include carriers that the host traps beside it. The supercell has 48 atoms, and its images lie 9.5 Å apart. There, at one mean-value k-point, away from Γ, VASP relaxed 83 defect structures with PBEsol, and then, with r²SCAN, each defect's best at each charge that it held. A relaxation stops, often at its first step in the second functional, once it is predicted to gain under 4 meV more in the first or 8 meV in the second, and that gain is counted. One that runs out of steps may have up to 50 meV left. The size correction (after Kumagai and Oba) uses a static permittivity of 9.5 to 10.3 by axis.", "A limit is the Fermi level at which the first of these native defects costs nothing, and says nothing of whether a dopant dissolves or is shallow.", "The remaining notes are on the crystal's structure and ground state.", "The gap of an oxide of Zn, Cd, In or tetravalent Sn in r²SCAN is often half the real one."], "caution": "Some of these results are doubtful; see the notes after them.", "structure": {"cell": {"a": 8.03, "b": 6.96, "c": 6.507}, "sites": [["Cd", "2a", 0, 0.1262, 0], ["Cd", "2a", 0, 0.8214, 0.4485], ["Cd", "4b", 0.2285, 0.6793, 0.0023], ["O", "2a", 0, 0.8263, 0.1096], ["S", "2a", 0, 0.1543, 0.6091], ["S", "4b", 0.2465, 0.3294, 0.1117]], "relaxed_in": "r²SCAN", "starting_structure": "a calculated one from the Alexandria database"}, "values": {"host_band_gap_eV": 1.77, "p_type_limit_above_valence_band_eV": 0.67, "n_type_limit_below_conduction_band_eV": -1.4, "growth_for_these_limits": "the best for each doping"}, "ground_state": {"method": "r²SCAN", "program": "our DFT code", "energy_above_hull_meV_per_atom": 37, "magnetic_order": "none"}, "notes_on_the_results": {"notes": ["Aligned by the mean electrostatic potential, HSE06's valence-band top lies 0.43 eV below r²SCAN's, and its conduction-band bottom 0.21 eV above r²SCAN's, whose gap is 1.13 eV with the supercell's settings. The chemical potentials are bounded by the crystal's competing phases, calculated in our DFT code with r²SCAN at 0 K, and by O₂ at 1000 K and 1 bar, with free energies from CODATA and the NIST-JANAF tables. Any lower form of its own formula is ignored. These energies put the crystal 37 meV per atom above its competing phases of other formulas, so it is taken as level with them, which narrows the chemical potentials' range or fixes them.", "p-type limit: 0.67 eV, counted from the valence-band top into the gap. With the Fermi level there, interstitial Cd (2+) costs nothing. This is with chemical potentials, counted from the elements at 0 K, of −0.61 eV for Cd, −1.90 eV for O and −1.01 eV for S, in equilibrium with solid CdO from the Materials Project, solid CdS from the Materials Project and solid Cd₃O₂(SO₄) from OQMD. The limit depends on how stable solid Cd₃O₂(SO₄) really is, for which only a predicted structure was used.", "In that growth, with the Fermi level at the valence-band top, the formation energies, in the order in which the donors would pin it, are −1.33 eV for interstitial Cd (2+), −1.16 eV for the S vacancy (2+), −1.35 eV for Cd on S (4+), −0.64 eV for the O vacancy (2+), −0.20 eV for Cd on S (2+), −0.09 eV for Cd on O (2+), 0.07 eV for Cd on O (3+, spin 1/2), 0.35 eV for Cd on O (4+), 1.00 eV for interstitial Cd (+, spin 1/2), 2.22 eV for S on Cd (2+), 1.65 eV for Cd on S (+, spin 1/2), 4.72 eV for O on Cd (2+, spin 1), 3.17 eV for S on Cd (+, spin 1/2) and 4.39 eV for O on Cd (+, spin 1/2). Where a defect costs more at a greater charge, by these energies it never takes that charge with the Fermi level in the gap. Interstitial Cd (2+) has 5 S at 2.61 to 2.84 Å, 3 Cd at 2.97 to 3.01 Å and 1 O at 3.05 Å.", "n-type limit: −1.40 eV, counted from the conduction-band bottom into the gap, and so inside the band. Only with the Fermi level there would the S vacancy (2−) and the Cd vacancy (2−) cost nothing. This is with chemical potentials, counted from the elements at 0 K, of 0.00 eV for Cd, −2.51 eV for O and −1.62 eV for S, in equilibrium with solid CdO from the Materials Project and solid CdS from the Materials Project.", "In that growth, with the Fermi level at the conduction-band bottom, the formation energies, in the order in which the acceptors would pin it, are 2.79 eV for the S vacancy (2−), 2.79 eV for the Cd vacancy (2−), 3.04 eV for interstitial O (2−), 3.80 eV for Cd on S (2−), 1.93 eV for the S vacancy (−, spin 1/2), 8.14 eV for Cd on S (4−), 6.12 eV for Cd on S (3−, spin 1/2), 5.11 eV for O on Cd (2−), 2.83 eV for Cd on S (−, spin 1/2), 3.16 eV for interstitial O (−, spin 1/2), 3.55 eV for the Cd vacancy (−, spin 1/2), 3.97 eV for interstitial S (−, spin 1/2) and 5.36 eV for O on Cd (−, spin 1/2). Where a defect costs more at a greater charge, by these energies it never takes that charge with the Fermi level in the gap. For interstitial S (2−) there is only a rough estimate from PBEsol, by which it would pin the Fermi level later. Around the S vacancy (2−), its 4 nearest Cd (at first 2.52 to 2.55 Å away) move about 0.5 Å inwards.", "O on Cd (4+), O on Cd (3+), S on Cd (4+) and S on Cd (3+) are left out, since each doesn't hold that charge here, and takes electrons from the valence band or from distant atoms. O on Cd (4−), O on Cd (3−), Cd on O (2−) and Cd on O (−) are left out, since each doesn't hold that charge here, and gives electrons to the conduction band or to distant atoms. Whether a defect holds a charge was tested only in PBEsol or r²SCAN, so a state that is left out might be held with the Fermi level between r²SCAN's band edge and HSE06's. The n-type limit lies beyond r²SCAN's own band edge, so such a state could pin the Fermi level sooner. A hole or an electron in a wide orbital that is made of a band's own states is taken to move with that band's edge from r²SCAN to HSE06. The formation energies above include that change, which is 0.21 eV for interstitial Cd (+, spin 1/2), 0.43 eV for O on Cd (2+, spin 1), 0.42 eV for Cd on S (4−) and 0.21 eV for Cd on S (3−, spin 1/2). Far inside a band, a charge state that wasn't calculated can form first. So may one that the defect doesn't hold at the band's edge. Such a limit can therefore be too hopeful, by up to about 1 eV."]}, "run_times": {"this_property": ["Our DFT code, r²SCAN single point (16 atoms, 36 k-points): 18 s on 4 vCPUs (AMD EPYC).", "Our DFT code, HSE06 single point (16 atoms, 54 k-points): 3.5 min on 16 vCPUs (AMD EPYC).", "Our DFT code, r²SCAN single point with band energies (16 atoms, 54 k-points, bands at 4 k-points): 21 s on 4 vCPUs (AMD EPYC).", "Our DFT code, r²SCAN DFPT Γ-point phonons, permittivity and Born charges with their ground state (16 atoms, 72 k-points, 336-point k-mesh for the density and further k-points of its own for the field's response): 6.7 min on 16 vCPUs (AMD EPYC).", "pydefect, finite-size charge corrections, 112 runs: 1 to 4 s each on 4 vCPUs, summing to 3.9 min.", "Its runs, timed or not, include those on the perfect crystal, and any on an element, but not those behind its hull of competing phases."]}}